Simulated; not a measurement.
{"formula": "Gd5Co2O12", "space_group": "P1", "property": "Bader charges", "method": {"name": "r²SCAN+U (U = 2.3 eV on Co), with Bader's analysis of the density", "program": "our DFT code", "known_error": "In our tests on over 100 crystals, our DFT code's and VASP's mean charges of an element differed by 0.01 e in the median, and by about 0.3 e at most, in perchlorates, where our DFT code's match a calculation with all the electrons."}, "notes": ["Sites are numbered by element in the order of the structure's list, and are given only where an element's atoms differ by 0.05 e or more.", "A Bader charge is not an oxidation state: in a salt it's usually smaller, and in an alloy it also counts how the atoms share the space.", "Our own script averages the atoms' charges, and gives any maximum of the density on a bond between two like atoms of a non-metal or metalloid to those atoms.", "The remaining notes are on the crystal's structure and ground state.", "In our tests on oxides, the gap in r²SCAN with a U missed measured ones by 0.5 eV on average, and was about as often too wide as too narrow.", "r²SCAN+U can choose the wrong magnetic order, or give one to a crystal that really has none.", "With a U, an order of the d orbitals can distort a crystal far more than it really does."], "caution": "The crystal's structure or ground state is in some doubt; see the notes after the results.", "values": {"mean_charges_e": {"Gd": 2.16, "Co": 1.72, "O": -1.19}, "charges_of_unlike_sites_e": {"Gd1": 2.17, "Gd2": 2.14, "Gd3": 2.2, "Gd4": 2.17, "Gd5": 2.14, "Co1": 1.68, "Co2": 1.77, "O1": -1.19, "O2": -1.39, "O3": -0.97, "O4": -0.97, "O5": -1.39, "O6": -1.12, "O7": -1.39, "O8": -1.12, "O9": -1.09, "O10": -1.07, "O11": -1.19, "O12": -1.39}, "mean_basin_volumes_Å3": {"Gd": 14.4, "Co": 6.7, "O": 13.4}}, "structure": {"cell": {"a": 5.775, "b": 6.782, "c": 7.267, "alpha": 105.43, "beta": 90.08, "gamma": 115.19}, "sites": [["Gd", "1a", 0, 0, 0], ["Gd", "1a", 0.0021, 0.9984, 0.5195], ["Gd", "1a", 0.3084, 0.6129, 0.6649], ["Gd", "1a", 0.6132, 0.2284, 0.3279], ["Gd", "1a", 0.6171, 0.2271, 0.8083], ["Co", "1a", 0.0557, 0.6131, 0.1647], ["Co", "1a", 0.5429, 0.6144, 0.1635], ["O", "1a", 0.2052, 0.9299, 0.2398], ["O", "1a", 0.2123, 0.9211, 0.7435], ["O", "1a", 0.3007, 0.6155, 0.3311], ["O", "1a", 0.3052, 0.6119, 0.9938], ["O", "1a", 0.4048, 0.3084, 0.5877], ["O", "1a", 0.408, 0.3069, 0.0882], ["O", "1a", 0.7094, 0.9175, 0.7402], ["O", "1a", 0.7156, 0.9208, 0.2404], ["O", "1a", 0.7992, 0.6126, 0.337], ["O", "1a", 0.8051, 0.6139, 0.9941], ["O", "1a", 0.8895, 0.2967, 0.0862], ["O", "1a", 0.9043, 0.3053, 0.5851]], "relaxed_in": "r²SCAN+U (U = 2.3 eV on Co)", "starting_structure": "a guess, made by putting other elements into another crystal's structure, and relaxing or resizing it with learned potentials"}, "ground_state": {"method": "r²SCAN+U", "program": "our DFT code", "energy_above_hull_meV_per_atom": 28, "magnetic_order": "ferrimagnetic", "kind_of_order_is_decided_in_this_method": false}, "notes_on_the_results": {"notes": ["The remaining notes are on the crystal's structure and ground state.", "The crystal's structure is within 0.1 Å of space group C2.", "The crystal's relaxation began in space group C2/m with 19 atoms in the primitive cell, and didn't keep that symmetry.", "The magnetic order is undecided, since the order that was lowest in rougher runs has no final run on this structure.", "The pattern of the opposed spins is in doubt, since the order that was lowest in rougher runs seems to lack a change of structure by which the ground state gained."]}, "run_times": {"this_property": ["Our DFT code, r²SCAN+U single point with Bader charges (19 atoms, 180 k-points, spin-polarised): 7.5 min on 16 vCPUs (Intel Xeon)."]}}